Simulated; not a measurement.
{"formula": "Cs3K(SeO3)2", "space_group": "P-3m1", "property": "electric field gradients and quadrupole couplings", "method": {"name": "r²SCAN", "program": "dft", "known_error": "In our tests on 74 crystals, 83 quadrupole couplings of various elements lay typically 10% from the measured ones, and within 25% four times in five, though small ones can be far off."}, "notes": ["The gradients are for atoms at rest. Vzz is the tensor's principal value of largest size. A coupling is the size of eQVzz/h, for the isotope's tabulated quadrupole moment Q (Stone, IAEA, INDC(NDS)-0833, 2021). A site's number counts its element's sites in the structure's order.", "The remaining notes are on the crystal's structure and ground state.", "The gap in r²SCAN is typically 20 to 30% too narrow, by our tests."], "values": {"sites": {"Cs1": {"Vzz_1e21_V_per_m2": -11.4, "asymmetry": 0.0, "isotope": "133Cs", "quadrupole_coupling_size_MHz": 0.944, "highest_NQR_line_MHz": 0.202}, "Cs2": {"Vzz_1e21_V_per_m2": 6.66, "asymmetry": 0.0, "isotope": "133Cs", "quadrupole_coupling_size_MHz": 0.552, "highest_NQR_line_MHz": 0.118}, "K": {"Vzz_1e21_V_per_m2": -0.25, "asymmetry": 0.0, "Vzz_axis": "along c", "isotope": "39K", "quadrupole_coupling_size_MHz": 0.358, "highest_NQR_line_MHz": 0.179}, "Se": {"Vzz_1e21_V_per_m2": -32.2, "asymmetry": 0.0}, "O": {"Vzz_1e21_V_per_m2": 13.6, "asymmetry": 0.08, "isotope": "17O", "quadrupole_coupling_size_MHz": 8.45, "highest_NQR_line_MHz": 2.53}}}, "structure": {"cell": {"a": 6.418, "c": 7.827}, "sites": [["Cs", "1a", 0, 0, 0], ["Cs", "2d", "1/3", "2/3", 0.3434], ["K", "1b", 0, 0, 0.5], ["Se", "2d", "1/3", "2/3", 0.8037], ["O", "6i", 0.1947, 0.8053, 0.7128]], "relaxed_in": "r²SCAN", "starting_structure": "a calculated one, made by putting other elements into a structure from the Materials Project or the Crystallography Open Database and relaxing it with the learned potential PET-OMat"}, "ground_state": {"method": "r²SCAN", "program": "dft", "energy_above_hull_meV_per_atom": 0, "magnetic_order": "none"}, "run_times": {"this_property": ["r²SCAN single point with electric field gradients (12 atoms, 144 k-points): 15 s on 4 vCPUs (Intel Xeon)."]}}